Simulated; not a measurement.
{"material": "amorphous SiO₂/largely crystalline HfO₂ with an oxide layer of 75% Lu and 25% Be", "family": "dipole layers between amorphous silica and largely crystalline hafnia", "design": {"dopant": "Lu", "codopant": "Be", "share": 25}, "added_cations_1e14_per_cm2": {"Be": 1.81, "Lu": 5.44}, "method": "Learned potentials made this structure. NEP89 quenched the two films, and PET-MAD relaxed them, and then, with every mass set to 25 u, melted the middle of the stack at 5000 K, held it at 3200 K for 4.5 ps, cooled it to 1400 K in 9 ps and then to 100 K, and relaxed it. r²SCAN at 500 eV (PAW, Γ point, dipole correction) then relaxed it for up to 12 steps, towards 0.12 eV/Å. Atoms tagged 0 stayed where the potentials put them, and those tagged 2 moved as one body. The undoped stacks' and crystalline oxides' values were calculated beforehand in the DFT code, with the same PAW files. A threshold shift is the vacuum step of a blank, which is the same stack with a layer of HfO₂, less this stack's.", "check_against_measurements": "This method missed its check: for six elements, differences between mean shifts were 0.32 V off, where 0.25 was allowed and predicting no change gives 0.44. That supports a large change's direction, and not its size. The other quantities are unchecked. No measured shift was compared for Be. No measured shift was compared for Lu.", "limits": "There is no silicon channel, gate metal or fixed charge, and the layer was put at the interface by hand. The potentials have no explicit long-range electrostatics. PET-MAD's energies favour large dipoles more than r²SCAN's do, so it probably exaggerates differences between layers. The slab's free faces can set its gap. The melt's height is fixed by an assumed volume for each oxide, which the added thickness mostly repeats.", "note": "This is one small glass. Its step scatters from glass to glass by 0.6 to 1.2 V, depending on the layer, so only the mean of many is a prediction. A state's shares are as the DFT code divides it among the atoms, and another division would give other shares.", "zero_of_the_shifts": "The blank only adds HfO₂ to HfO₂, which should shift nothing, yet its vacuum step lies 0.26 ± 0.05 V from that of the stack with no layer, for an unknown cause. So the zero of these shifts is unsure by about that much, and those from the blank were mostly more negative than the measured ones. This layer's mean shift is negative from the blank and positive from the stack with no layer, so the calculation doesn't show which way it moves a threshold.", "threshold_shift_of_all_cells_V": {"mean": -0.246, "standard_error": 0.077, "cells": 128, "mean_from_the_stack_with_no_layer": 0.019}, "r2SCAN": {"vacuum_step_hafnia_less_silica_eV": -1.024, "slab_gap_eV": 3.992, "highest_filled_state_shares": {"O": 0.92, "Si": 0.03, "Hf": 0.0, "Lu": 0.05, "Be": 0.0}, "lowest_empty_state_shares": {"O": 0.48, "Si": 0.03, "Hf": 0.44, "Lu": 0.04, "Be": 0.01}, "threshold_shift_V": 0.073, "largest_force_left_eV_per_angstrom": 0.087, "dopants": {"Be": {"effective_coordination_number": 2.98, "oxygen_bond_angstrom": 1.554, "share_of_its_oxygens_on_Si": 0.5, "share_of_its_oxygens_on_Hf": 0.5}, "Lu": {"effective_coordination_number": 5.11, "oxygen_bond_angstrom": 2.196, "share_of_its_oxygens_on_Si": 0.55, "share_of_its_oxygens_on_Hf": 0.69}}, "Si_O_Si_bridges": 40, "oxygens_on_one_Si": 16, "O_O_bonds": 0}, "structure_from_the_learned_potentials": {"cell_angstrom": [10.5, 10.5, 29.0], "elements": "O O O O Si O O Si O O O Si O O Si O O Si O O O O O O O O O O Si O Si O Si O O Si O Si O O O O Si O Si O O Si O O Si Si Si O O Si O O O O O Si Si O Si Si O Si Si Si O O O O O O O O O O Hf Hf Hf Hf Hf O Hf O O Hf Hf O O O O O O O O Hf O O O Hf Hf O Hf O O Hf Hf O Hf O O Hf O O O O O O Hf O O Hf Hf Hf O O Hf Hf Hf O Hf O O O O O O O O O Lu Lu O Lu Be Lu O Be O O O O Lu O O Lu O O O", "tags": "0100001010110000100011001011011001110111011010101010100011111110001101102121212122212111221212222211221212211112222121111221121121112222111112211111111111111111111", "positions_angstrom": [[1.927, 1.31, 7.806], [6.141, 2.744, 19.454], [3.949, 4.829, 6.035], [0.362, 1.265, 5.686], [1.901, 1.433, 6.174], [4.692, 8.739, 5.551], [7.812, 5.038, 17.844], [2.369, 4.428, 6.165], [9.752, 1.219, 11.272], [0.579, 6.617, 7.609], [0.81, 6.587, 11.903], [6.146, 7.363, 13.685], [9.398, 4.539, 7.386], [5.057, 4.369, 8.236], [8.849, 8.543, 6.231], [2.846, 0.21, 5.659], [1.242, 8.018, 13.979], [0.757, 1.27, 8.923], [10.086, 7.746, 5.51], [2.122, 8.178, 6.03], [7.781, 0.86, 12.767], [0.961, 0.369, 17.849], [7.41, 8.107, 5.598], [7.438, 3.297, 8.612], [1.622, 2.277, 9.966], [5.612, 6.641, 6.845], [4.292, 8.353, 9.989], [2.317, 8.669, 11.642], [5.364, 5.053, 6.805], [8.813, 5.562, 11.392], [3.153, 1.953, 10.614], [6.166, 9.104, 7.669], [8.04, 3.655, 7.134], [10.256, 9.179, 12.07], [0.234, 5.005, 9.732], [8.58, 8.087, 9.381], [9.86, 1.13, 8.118], [9.215, 1.687, 12.766], [3.221, 0.347, 10.438], [0.62, 10.307, 9.711], [2.357, 2.89, 5.612], [7.335, 7.179, 9.959], [7.736, 1.65, 16.489], [6.804, 4.389, 6.324], [9.958, 10.186, 10.803], [1.598, 4.3, 7.621], [4.681, 9.72, 12.291], [5.981, 8.136, 6.362], [3.361, 1.583, 14.798], [1.528, 5.65, 5.41], [2.789, 2.7, 13.778], [9.491, 1.085, 6.531], [5.887, 3.617, 9.392], [8.904, 10.156, 6.079], [3.611, 9.394, 7.857], [0.962, 7.053, 6.092], [3.426, 4.158, 13.937], [9.934, 7.451, 9.97], [6.4, 4.665, 10.536], [8.531, 9.553, 10.179], [4.65, 2.66, 10.055], [7.257, 5.924, 11.083], [3.658, 9.421, 11.111], [8.875, 8.168, 7.805], [4.966, 9.235, 8.748], [0.256, 5.11, 8.124], [4.537, 7.102, 13.848], [10.21, 6.097, 10.799], [3.306, 9.262, 6.258], [1.015, 8.191, 12.421], [5.719, 10.348, 9.669], [8.444, 2.309, 6.311], [2.543, 6.545, 23.528], [6.972, 8.756, 13.366], [2.539, 1.296, 23.53], [2.456, 2.752, 19.685], [6.041, 8.985, 23.586], [9.624, 5.336, 19.819], [4.288, 1.335, 21.576], [9.403, 3.22, 13.13], [9.542, 5.174, 22.056], [4.292, 2.588, 23.16], [0.792, 7.837, 23.158], [9.644, 4.183, 18.094], [7.79, 7.838, 23.158], [7.183, 0.582, 15.361], [0.758, 6.886, 19.427], [2.522, 0.224, 19.948], [7.79, 1.338, 21.575], [0.792, 2.587, 23.159], [0.745, 1.588, 19.437], [2.542, 8.986, 23.59], [2.489, 8.0, 19.79], [0.793, 4.059, 21.77], [0.787, 1.337, 21.574], [2.542, 3.737, 23.588], [9.54, 6.542, 23.528], [7.789, 6.588, 21.573], [9.106, 2.55, 16.393], [2.521, 9.447, 18.35], [6.04, 6.544, 23.528], [9.542, 3.733, 23.581], [2.541, 5.444, 19.789], [2.544, 10.424, 22.061], [8.564, 9.841, 14.428], [6.041, 1.295, 23.53], [6.041, 5.174, 22.057], [4.043, 8.209, 17.869], [9.515, 7.882, 19.653], [7.78, 6.779, 19.334], [4.289, 1.581, 19.427], [7.791, 9.311, 21.77], [6.041, 10.424, 22.06], [9.542, 8.982, 23.581], [6.042, 3.736, 23.585], [7.649, 1.391, 19.598], [4.289, 6.585, 21.571], [8.077, 7.731, 17.508], [3.965, 0.44, 17.817], [0.911, 3.003, 17.678], [6.011, 5.362, 19.841], [4.291, 4.059, 21.771], [4.291, 7.836, 23.158], [4.144, 3.129, 17.893], [0.687, 5.56, 17.746], [7.792, 2.588, 23.159], [4.451, 7.409, 16.036], [5.927, 4.197, 18.075], [4.291, 9.309, 21.771], [4.538, 5.7, 17.699], [2.501, 4.192, 18.241], [4.433, 6.946, 19.452], [9.543, 10.424, 22.058], [0.795, 9.31, 21.772], [2.542, 5.174, 22.058], [7.791, 4.06, 21.769], [5.976, 0.298, 19.966], [9.543, 0.21, 19.905], [2.649, 6.628, 15.767], [6.158, 7.872, 19.571], [9.977, 0.75, 13.89], [9.542, 1.292, 23.531], [0.79, 6.585, 21.574], [9.4, 2.676, 19.357], [9.475, 9.427, 18.059], [0.454, 7.009, 15.729], [2.996, 2.318, 12.183], [2.576, 5.988, 13.771], [7.845, 7.465, 16.016], [0.43, 1.423, 15.848], [0.492, 5.278, 14.468], [0.094, 3.883, 13.92], [6.506, 7.01, 15.304], [7.897, 0.631, 17.777], [1.199, 2.772, 14.239], [4.522, 9.253, 15.541], [4.871, 0.711, 15.873], [8.986, 7.906, 15.07], [9.672, 10.19, 16.059], [6.552, 10.095, 11.559], [6.601, 6.382, 12.469], [6.462, 2.628, 16.704], [0.877, 8.234, 17.732]]}, "structure_after_r2SCAN": {"cell_angstrom": [10.5, 10.5, 29.0], "elements": "O O O O Si O O Si O O O Si O O Si O O Si O O O O O O O O O O Si O Si O Si O O Si O Si O O O O Si O Si O O Si O O Si Si Si O O Si O O O O O Si Si O Si Si O Si Si Si O O O O O O O O O O Hf Hf Hf Hf Hf O Hf O O Hf Hf O O O O O O O O Hf O O O Hf Hf O Hf O O Hf Hf O Hf O O Hf O O O O O O Hf O O Hf Hf Hf O O Hf Hf Hf O Hf O O O O O O O O O Lu Lu O Lu Be Lu O Be O O O O Lu O O Lu O O O", "tags": "0100001010110000100011001011011001110111011010101010100011111110001101102121212122212111221212222211221212211112222121111221121121112222111112211111111111111111111", "positions_angstrom": [[1.927, 1.31, 7.806], [6.133, 2.579, 19.298], [3.949, 4.829, 6.035], [0.362, 1.265, 5.686], [1.901, 1.433, 6.174], [4.692, 8.739, 5.551], [7.785, 4.873, 17.694], [2.369, 4.428, 6.165], [9.768, 1.209, 11.197], [0.579, 6.617, 7.609], [0.84, 6.59, 11.853], [6.139, 7.326, 13.586], [9.398, 4.539, 7.386], [5.057, 4.369, 8.236], [8.849, 8.543, 6.231], [2.846, 0.21, 5.659], [1.225, 8.017, 13.934], [0.757, 1.27, 8.923], [10.086, 7.746, 5.51], [2.122, 8.178, 6.03], [7.784, 0.889, 12.67], [0.946, 0.209, 17.723], [7.41, 8.107, 5.598], [7.438, 3.297, 8.612], [1.614, 2.28, 9.96], [5.612, 6.641, 6.845], [4.327, 8.363, 10.007], [2.303, 8.691, 11.602], [5.364, 5.053, 6.805], [8.832, 5.53, 11.364], [3.158, 1.94, 10.572], [6.166, 9.104, 7.669], [8.04, 3.655, 7.134], [10.231, 9.161, 12.036], [0.257, 4.988, 9.727], [8.577, 8.064, 9.373], [9.86, 1.13, 8.118], [9.222, 1.682, 12.689], [3.202, 0.338, 10.362], [0.626, 10.277, 9.671], [2.357, 2.89, 5.612], [7.342, 7.13, 9.92], [7.737, 1.496, 16.348], [6.804, 4.389, 6.324], [9.954, 10.168, 10.753], [1.598, 4.3, 7.621], [4.645, 9.807, 12.271], [5.981, 8.136, 6.362], [3.327, 1.511, 14.746], [1.528, 5.65, 5.41], [2.8, 2.656, 13.732], [9.491, 1.085, 6.531], [5.887, 3.595, 9.375], [8.904, 10.156, 6.079], [3.611, 9.394, 7.857], [0.962, 7.053, 6.092], [3.444, 4.113, 13.903], [9.934, 7.431, 9.954], [6.405, 4.626, 10.522], [8.521, 9.534, 10.151], [4.648, 2.638, 10.015], [7.278, 5.877, 11.045], [3.643, 9.447, 11.094], [8.875, 8.168, 7.805], [4.966, 9.235, 8.748], [0.256, 5.11, 8.124], [4.531, 7.066, 13.704], [10.222, 6.081, 10.782], [3.306, 9.262, 6.258], [1.016, 8.192, 12.382], [5.712, 10.388, 9.623], [8.444, 2.309, 6.311], [2.509, 6.354, 23.382], [6.972, 8.708, 13.233], [2.505, 1.105, 23.384], [2.419, 2.582, 19.552], [6.007, 8.794, 23.44], [9.592, 5.159, 19.677], [4.254, 1.144, 21.43], [9.422, 3.213, 13.044], [9.507, 4.983, 21.91], [4.257, 2.398, 23.014], [0.758, 7.646, 23.012], [9.608, 4.016, 17.946], [7.756, 7.647, 23.012], [7.224, 0.433, 15.209], [0.73, 6.719, 19.295], [2.496, 0.052, 19.817], [7.756, 1.147, 21.429], [0.757, 2.396, 23.013], [0.709, 1.416, 19.308], [2.508, 8.795, 23.444], [2.456, 7.833, 19.667], [0.758, 3.868, 21.624], [0.753, 1.146, 21.428], [2.507, 3.546, 23.442], [9.506, 6.351, 23.382], [7.754, 6.397, 21.427], [9.09, 2.415, 16.264], [2.499, 9.283, 18.232], [6.005, 6.354, 23.382], [9.507, 3.542, 23.435], [2.511, 5.272, 19.649], [2.509, 10.233, 21.915], [8.632, 9.729, 14.283], [6.007, 1.105, 23.384], [6.007, 4.983, 21.911], [4.025, 8.066, 17.758], [9.489, 7.714, 19.528], [7.769, 6.604, 19.19], [4.274, 1.416, 19.294], [7.756, 9.12, 21.624], [6.007, 10.234, 21.914], [9.508, 8.791, 23.435], [6.008, 3.545, 23.439], [7.618, 1.23, 19.457], [4.255, 6.395, 21.425], [8.09, 7.572, 17.366], [3.925, 0.296, 17.688], [0.88, 2.832, 17.542], [5.966, 5.173, 19.699], [4.257, 3.868, 21.625], [4.256, 7.645, 23.012], [4.125, 2.975, 17.778], [0.655, 5.398, 17.602], [7.757, 2.398, 23.013], [4.46, 7.315, 15.929], [5.901, 4.048, 17.93], [4.257, 9.118, 21.625], [4.54, 5.564, 17.542], [2.468, 4.009, 18.117], [4.41, 6.775, 19.313], [9.508, 10.233, 21.912], [0.761, 9.119, 21.626], [2.507, 4.983, 21.912], [7.756, 3.87, 21.623], [5.946, 0.13, 19.814], [9.515, 0.038, 19.763], [2.65, 6.578, 15.626], [6.144, 7.68, 19.436], [9.986, 0.723, 13.79], [9.507, 1.101, 23.385], [0.756, 6.394, 21.428], [9.366, 2.509, 19.205], [9.458, 9.271, 17.924], [0.453, 6.913, 15.638], [3.028, 2.282, 12.144], [2.59, 5.945, 13.628], [7.851, 7.344, 15.874], [0.461, 1.315, 15.748], [0.529, 5.232, 14.331], [0.126, 3.837, 13.825], [6.496, 6.943, 15.183], [7.895, 0.475, 17.632], [1.208, 2.723, 14.165], [4.577, 9.162, 15.452], [4.885, 0.632, 15.771], [8.982, 7.782, 14.924], [9.709, 10.053, 15.916], [6.529, 10.126, 11.52], [6.623, 6.306, 12.429], [6.44, 2.445, 16.57], [0.853, 8.077, 17.614]]}, "run_times": ["melt and quench of 2 cells with the learned potential PET-MAD, 64 runs (163 atoms): 2,660 to 5,688 s each on 4 vCPUs (AMD EPYC, Intel Xeon).", "r²SCAN relaxation, 128 runs (163 atoms): 134 to 571 s each on 16 vCPUs (AMD EPYC, Intel Xeon).", "HSE06 single point, 4 runs (163 atoms): 427 to 854 s each on 16 vCPUs (AMD EPYC, Intel Xeon)."]}